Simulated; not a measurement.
{"fragment": "acac", "formula": "C5H7O2", "abbreviations": {"acac": "acetylacetonate, C5H7O2"}, "face": "NiAl(100)", "about": "Part of a network of reactions for the thermal atomic layer deposition of NiAl on itself. The slab was cut from the crystal at rev-vdW-DF2's lattice (a = 2.881 Å), and is 8.6 Å thick, with its lowest 57% of atoms held and Al outermost. In rev-vdW-DF2 its surface energy is 26% above that of the lowest face that was tried, (110), at chemical potentials midway between those of the film's equilibria with its two neighbouring solids. In rev-vdW-DF2's tests of this slab with Cl, CO and an adatom, a finer k-mesh than the energies' moved an energy of adsorption by up to 0.02 eV (1.4%), a wider cell (where the site was the same) by 0.007 eV (0.4%), and more held layers by 0.03 eV (1.9%), where the percentages are of those energies' mean size.", "method": "Plane-wave PAW DFT. rev-vdW-DF2 made the structures and vibrations, from starts that learned potentials proposed, and r²SCAN+rVV10, optB88-vdW and RPBE are single points on those structures. optB88-vdW is close kin to rev-vdW-DF2, so their agreement shows little, and RPBE has no dispersion, so it binds large fragments too weakly. A star marks what is adsorbed. Each fragment is alone in its cell on a clean face, where a film that grows is crowded and rough. Energies are electronic, with no zero-point energy unless they say so. The slab is Al48Ni36, with its lowest 48 atoms held, in a cell of 1.00 nm² by 27.5 Å, with a dipole correction. Its k-mesh is 2×2 shifted for structures and 3×3 shifted for energies, which are extrapolated from a Gaussian smearing of 0.2 eV. Each energy had a search for lower electronic states. rev-vdW-DF2's also tested for a magnet, and the other methods have spin only where it found one. Free molecules and solids were relaxed in rev-vdW-DF2 too, in cells and meshes of their own, and each method has one cutoff for them and the slab. Atoms count as bonded within 1.22 times the sum of their covalent radii plus 0.1 Å, and hollows of different stacking aren't told apart. Wavenumbers are with the slab held still, so by the reduced mass the stretch of a bond to one of its atoms is too low, by up to about half where that atom is much the lighter.", "search": "The learned potential PET-MAD relaxed 112 starts, which were made by docking it at random sites. It then tried 96 changes to the lowest. Another learned potential relaxed 144 more starts. DFT relaxed 5 of the proposed structures.", "known_errors": ["Against 9 binding energies of H, O and small molecules on Ru, Rh and Ir, derived from measurements, the mean absolute error was 0.33 eV (29% of the mean size) in rev-vdW-DF2, 0.49 (43%) in r²SCAN+rVV10, 0.33 (29%) in optB88-vdW and 0.29 (25%) in RPBE. In rev-vdW-DF2, all of them were too strong. RPBE's error is mostly that of NH₃ and two alkanes, which it binds too weakly or not at all. In rev-vdW-DF2, 7 differences between them of over 0.2 eV (0.61 on average) were 25% off, and 100% had the right sign. So rev-vdW-DF2 missed our pass mark (0.2 eV and 25%, with differences under 50% off and 85% right in sign). Trends between faces are barely tested. No measured case had a halogen, a precursor or a large ligand, or was on Mo or a compound.", "A random 75 early fragments were searched again, about three times as hard and from another seed. In rev-vdW-DF2 that found a state over 0.1 eV lower (3% of a mean formation energy) in 6 of them, by at most 0.8 eV. The larger ones among them had had about 50 to 65 starts on PET-MAD, where later ones have 112."], "formation_energy_eV": {"reaction": "5 CH4(g) + 2 H2O(g) → acac* + 8.5 H2(g)", "rev-vdW-DF2": 1.73, "r²SCAN+rVV10": 2.25, "optB88-vdW": 1.38, "RPBE": 4.12, "range": "2.74 eV, 116% of their mean size (0.87 eV without RPBE)", "signs": "agree"}, "in_rev-vdW-DF2": {"bonded": "C to 1 Al (×3); O to 2 Al (×2)", "bonds_to_the_slab_Å": {"C5–Al(s)": [2.2], "O6–Al(s)": [1.82, 1.99], "C7–Al(s)": [2.0], "C9–Al(s)": [2.06], "O14–Al(s)": [1.9, 1.92]}, "own_bonds_Å": {"C1–C5": 1.52, "C5–O6": 1.5, "C5–C7": 1.57, "C7–C9": 1.53, "C9–C10": 1.51, "C9–O14": 1.55}, "bader_charge_e": -3.79, "bader_charges_e": {"C1": 0.04, "C5": -0.16, "O6": -1.4, "C7": -0.62, "C9": -0.23, "C10": 0.03, "O14": -1.41}, "work_function_eV": {"clean": 4.22, "with_it": 4.06}, "largest_move_of_a_slab_atom_Å": 0.26, "poses_and_their_eV_above_it_on_the_structures_mesh": [["C to 1 Al (×2); O to 2 Al; O to 1 Al", -0.01], ["C to 1 Al (×3); O to 2 Al (×2)", 0.0], ["C to 1 Al (×2); O to 1 Al (×2)", 0.01], ["C to 1 Al (×2); O to 2 Al; O to 1 Al", 0.22]], "structure_Å": "C1 0.00 0.00 3.12; H2 -0.85 -0.69 3.08; H3 -0.21 0.77 3.87; H4 0.88 -0.57 3.45; C5 0.27 0.61 1.75; O6 -0.97 1.35 1.33; C7 1.44 1.66 1.74; H8 2.14 1.43 2.57; C9 0.98 3.13 1.73; C10 0.52 3.68 3.07; H11 -0.35 3.11 3.42; H12 1.32 3.60 3.83; H13 0.22 4.74 2.99; O14 2.11 4.09 1.28; Al(s) 0.49 -0.85 0.13; Al(s) -1.94 0.63 -0.03; Al(s) -0.38 2.87 0.20; Al(s) 2.12 1.33 -0.11; Al(s) 1.28 5.23 0.01; Al(s) 3.50 3.74 0.01"}, "run_times": ["a search for a fragment's poses with the learned potential PET-MAD (98 atoms): 525 s on 16 vCPUs (Intel Xeon).", "relaxations with a learned potential, and not DFT (98 atoms): 22 s on one shared H100.", "rev-vdW-DF2 relaxation of a slab, 6 runs (84 to 98 atoms): 53 to 257 s each on 16 vCPUs (AMD EPYC, Intel Xeon).", "rev-vdW-DF2 single point on a slab, with a search for lower electronic states, 4 runs (84 to 98 atoms): 37 to 870 s each on 16 vCPUs (AMD EPYC, Intel Xeon).", "r²SCAN+rVV10 single point on a slab, with a search for lower electronic states, 2 runs (84 to 98 atoms): 130 to 343 s each on 16 vCPUs (AMD EPYC, Intel Xeon).", "optB88-vdW single point on a slab, with a search for lower electronic states, 2 runs (84 to 98 atoms): 57 to 73 s each on 16 vCPUs (Intel Xeon).", "RPBE single point on a slab, with a search for lower electronic states, 2 runs (84 to 98 atoms): 44 to 149 s each on 16 vCPUs (Intel Xeon).", "rev-vdW-DF2 force constants of an adsorbate by finite differences in the DFT code, 3 runs (98 atoms): 583 to 1,178 s each on 16 vCPUs (Intel Xeon)."]}